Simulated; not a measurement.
{"formula": "RuP3", "space_group": "P-1", "property": "surface energy and band edges", "of": {"face": "(0 1 0)", "terminations": ["half a plane of P, with P at 0.53 Å and P at 0.65 Å beneath it as cut", "half a plane of P, with RuP at 0.78 Å beneath it as cut"]}, "method": {"name": "r²SCAN on a slab", "program": "dft"}, "notes": ["The cut leaves half of one plane on each side, and a face that ends in a whole plane can have very different values.", "The cut breaks 10.0 Ru–P (2.29 to 2.42 Å) and 5.6 P–P (2.18 to 2.21 Å) bonds per nm², for the two new faces together.", "The slab's two sides differ, so its energy and stress are their means, and any pair of numbers is in the order of the terminations.", "The slab is bare and stoichiometric. A learned potential (PET-OMat) chose its cut.", "The remaining notes are on the crystal's structure and ground state.", "The gap in r²SCAN is typically 20 to 30% too narrow, by our tests."], "caution": "Some of these results are doubtful; see the notes after them.", "structure": {"cell": {"a": 5.895, "b": 5.953, "c": 8.118, "alpha": 68.66, "beta": 70.26, "gamma": 72.78}, "sites": [["Ru", "2i", 0.2232, 0.3664, 0.0437], ["Ru", "2i", 0.2726, 0.0699, 0.6278], ["P", "2i", 0.1604, 0.7815, 0.3424], ["P", "2i", 0.1774, 0.6619, 0.7658], ["P", "2i", 0.1825, 0.0519, 0.9409], ["P", "2i", 0.3068, 0.4713, 0.5521], ["P", "2i", 0.3297, 0.0814, 0.3195], ["P", "2i", 0.3476, 0.6832, 0.0855]], "relaxed_in": "r²SCAN", "starting_structure": "a calculated one from the Materials Project", "slab": {"atoms": 96, "thickness_A": 16.3, "surface_cell": {"a": 5.9, "b": 15.29, "gamma": 88.5}}}, "values": {"mean_surface_energy_J_per_m2": null, "ionisation_energy_eV": null, "electron_affinity_eV": null}, "ground_state": {"method": "r²SCAN", "program": "dft", "energy_above_hull_meV_per_atom": 0, "magnetic_order": "none"}, "notes_on_the_results": {"notes": ["As cut, the slab has an electric field inside, from a polar cut or from charge that passes between its sides, and it wasn't relaxed. Another termination of this face needn't have one. Such a field tilts a slab's levels, and makes its energy depend on its thickness. So its figures are unreliable, and none is given as a value."], "on_the_method": {"known_error": "None applies, since it gives no value."}}, "run_times": {"this_property": ["The learned potential PET-OMat, first guess at the structure, which DFT may not use (16 atoms): 11 s on 4 vCPUs (AMD EPYC).", "The learned potential PET-OMat, screening and relaxations of candidate slabs, 3 runs (at most 128 atoms): from 77 s (1 face) to 9.9 min (15 faces) on 16 vCPUs (AMD EPYC), summing to 13 min.", "r²SCAN relaxation in a fixed cell, 8 runs (cell with vacuum): from 13 s (32 atoms, 6 k-points, 5 steps) to 1.7 min (48 atoms, 35 k-points, 7 steps) on 16 vCPUs (AMD EPYC), summing to 6.1 min.", "r²SCAN single point, 24 runs: from 9 s (32 atoms, 32 k-points) to 6.0 min (96 atoms, 50 k-points, cell with vacuum) on 16 vCPUs (AMD EPYC), summing to 29 min.", "r²SCAN single point, 3 runs: from 12 s (16 atoms, 4×4×4 k-mesh) to 21 s (32 atoms, 9 k-points, cell with vacuum) on 4 vCPUs (AMD EPYC), summing to 45 s.", "HSE06 single point with band energies (16 atoms, 75 k-points, bands at 5 k-points): 38 s on 16 vCPUs (AMD EPYC).", "r²SCAN single point with band energies, 2 runs (16 atoms, bands at 1 k-point): 10 s (36 k-points) and 15 s (75 k-points) on 4 vCPUs (AMD EPYC).", "r²SCAN single point with band energies (48 atoms, 25 k-points, bands at 38 k-points, cell with vacuum): 57 s on 16 vCPUs (AMD EPYC).", "HSE06 single point, 3 runs (32 atoms, cell with vacuum): from 6.5 min (9 k-points) to 20 min (12 k-points) on 16 vCPUs (AMD EPYC), summing to 37 min.", "Together these used 23 vCPU-hours.", "These runs were for 6 cuts of its faces together."]}}